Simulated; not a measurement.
{"material": "amorphous Ta₅₂Ge₄₈ oxide", "nominal_atomic_percent": {"Ge": 14.72, "O": 69.33, "Ta": 15.95}, "how_its_cells_were_made": "The learned potential PET-MAD-S 1.6 cooled 6 melts of about 100 atoms (starting temperature 4000 to 4300 K) at 88 to 94 K/ps, with its pressure corrected to DFT's, to 45% of their starting temperature, and then to 300 K in a few ps. VASP, in r²SCAN+rVV10 without spin, then relaxed each glass's atoms and volume at 0 K. Springs kept the hot anions from pairing. So fast a quench leaves more disorder than a real glass has, and the composition may really crystallise or unmix.", "cell": "Number 6 of 6. One cell's values scatter about the glass's.", "atoms_in_the_cell": {"Ge": 15, "O": 70, "Ta": 16}, "structure": {"method": "A learned potential's quench, last relaxed in r²SCAN+rVV10 by our DFT code.", "cubic_cell_side_angstrom": 11.363, "positions_angstrom": {"Ge": [[9.51, 11.12, 8.79], [3.85, 5.07, 7.5], [5.1, 7.66, 2.8], [0.56, 9.92, 7.54], [5.48, 5.16, 4.91], [3.28, 1.21, 10.48], [6.84, 0.26, 5.22], [9.46, 10.44, 3.81], [5.9, 4.58, 1.53], [7.6, 7.24, 5.46], [4.48, 4.9, 10.62], [5.59, 7.18, 8.92], [5.33, 2.31, 3.12], [0.23, 5.24, 0.82], [0.11, 5.61, 3.79]], "O": [[7.78, 7.61, 3.78], [8.69, 4.36, 8.09], [1.45, 10.65, 4.63], [10.13, 0.64, 4.13], [7.71, 4.58, 1.92], [8.02, 10.4, 4.82], [10.36, 10.69, 7.34], [8.55, 7.71, 1.16], [1.04, 1.77, 5.32], [0.87, 6.81, 4.81], [10.56, 9.15, 4.14], [1.01, 10.92, 0.97], [10.75, 8.45, 0.19], [5.55, 4.1, 3.49], [3.05, 1.2, 8.77], [6.19, 4.42, 10.99], [7.13, 5.51, 5.39], [8.91, 7.38, 6.57], [0.43, 9.44, 9.19], [3.58, 11.01, 11.27], [4.53, 2.41, 10.73], [3.82, 4.31, 9.08], [4.69, 6.64, 4.31], [1.02, 1.74, 2.84], [6.2, 6.44, 2.04], [4.15, 4.84, 1.01], [10.07, 7.06, 9.37], [5.47, 8.87, 9.18], [1.52, 8.81, 2.51], [7.31, 1.45, 6.42], [0.93, 5.97, 10.84], [9.81, 6.1, 3.59], [9.43, 1.52, 8.69], [4.07, 8.42, 1.64], [5.94, 2.7, 1.53], [2.1, 8.59, 11.18], [0.7, 8.55, 6.47], [4.57, 6.67, 7.56], [5.5, 9.07, 3.76], [4.74, 6.6, 10.33], [10.08, 1.46, 1.05], [2.3, 5.22, 6.74], [5.44, 10.74, 5.77], [3.0, 8.48, 4.87], [5.28, 0.05, 8.45], [0.25, 4.12, 4.58], [11.34, 3.48, 0.76], [9.05, 10.33, 2.08], [3.54, 1.01, 5.71], [3.82, 9.52, 7.14], [6.29, 8.06, 6.25], [1.77, 11.07, 7.3], [4.77, 4.25, 6.22], [10.79, 5.7, 7.18], [6.84, 2.54, 8.86], [1.01, 5.72, 2.3], [1.85, 1.93, 11.16], [9.68, 2.68, 6.13], [9.6, 3.08, 3.15], [7.88, 10.58, 8.4], [3.66, 2.17, 3.34], [1.48, 7.12, 8.58], [9.8, 10.76, 10.46], [3.06, 11.04, 2.71], [6.48, 1.21, 3.78], [7.56, 9.39, 10.86], [9.81, 5.32, 1.07], [8.18, 2.79, 11.35], [6.51, 0.47, 10.89], [7.24, 6.64, 8.72]], "Ta": [[1.14, 8.85, 4.3], [3.65, 0.06, 7.34], [0.98, 6.57, 6.89], [2.75, 9.83, 1.27], [0.69, 7.87, 10.27], [9.18, 9.47, 0.42], [4.72, 8.9, 5.55], [6.47, 2.34, 10.66], [8.38, 2.56, 7.58], [2.37, 0.92, 4.16], [10.76, 2.37, 4.65], [9.41, 3.3, 1.32], [9.04, 6.26, 8.13], [0.59, 1.33, 1.08], [8.38, 6.4, 2.37], [6.44, 10.42, 9.56]]}}, "density": {"method": "The volume that VASP's r²SCAN+rVV10 gave after the learned potential's quench.", "known_error": "It was 4% from the measured density (root mean square) in 45 oxide glasses and dense films.", "g_per_cm3": 5.78}, "thermal_conductivity": {"method": "Calculated by the harmonic theory of Allen and Feldman, in r²SCAN+rVV10 without spin, by our plane-wave PAW DFT code. That relaxed the cell's atoms again at its volume, to 0.003 eV/Å, and found its force constants by perturbation theory, at 500 eV and Γ. They were interpolated to 4×4×4 wavevectors, with the long-ranged forces of the Born charges. A mode's diffusivity sums its couplings to the others by the heat flux, and we gave that sum's delta function a Gaussian's standard deviation of 1.1 meV, which is four spacings of the lower half of the modes. The modes have Bose–Einstein statistics, and the structure is frozen at every temperature. Anharmonicity, the long free paths of sound waves, any electrons' heat and a film's interfaces are left out.", "known_error": "It usually reads low, and it failed its check on films. For about 55 bulk oxide glasses at room temperature, it gave a median 0.8 of the measured value, and 0.65 to 1.1 for eight in ten. About a quarter of those were measured as diffusivities, which we multiplied by our own heat capacities. For 19 oxide and nitride films the median was 0.8 too, but that range was 0.5 to 1.6, and it predicted the changes between one laboratory's films no better than assuming none. In–Zn and In–Ga–Zn oxides read 0.45 to 0.75, and no oxide of Hf or Zr could be checked. Other temperatures are nearly unchecked, and the cold values can be much lower still, as Si₃N₄'s was at 100 K.", "at_300_k_w_per_m_k": 0.588, "along_x_y_and_z_at_300_k_w_per_m_k": [0.601, 0.579, 0.584], "by_temperature_w_per_m_k": {"100 K": 0.338, "150 K": 0.437, "200 K": 0.503, "250 K": 0.552, "300 K": 0.588, "400 K": 0.637, "500 K": 0.667, "600 K": 0.686}}, "dielectric_response": {"method": "Perturbation theory in r²SCAN+rVV10 by our DFT code, on a shifted 2×2×2 mesh, with the ions' part from the harmonic modes at Γ. One soft mode can dominate that part in a cell.", "known_error": "These weren't themselves checked against measurements. In 356 oxide cells both constants were a median 2% above those of a method in VASP, whose static constant erred by about 25% against measured oxides. That one was 1.6 to 1.8 times too high for five of nine films with much La or Zr, and only 0.4 to 0.6 of the four highest measured constants, those of Nb₂O₅, SrTa₂O₆, LaLuO₃ and a bismuth borate.", "electronic_dielectric_constant": 3.52, "static_dielectric_constant": 11.6, "mean_born_charges_e": {"Ge": 3.67, "O": -2.13, "Ta": 5.9}}, "run_times": ["r²SCAN+rVV10 relaxation, perturbation theory with a field and Allen–Feldman sums in our DFT code (101 atoms): 630 s on 16 vCPUs (AMD EPYC)."]}